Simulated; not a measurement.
{"material": "amorphous B₀.₉Dy₀.₁O₁.₅ on 4H-SiC", "family": "amorphous insulators on GaN and silicon carbide", "design": {"channel": "4H-SiC", "host": "B", "guest": "Dy", "share": 0.1, "nitrogen": 0}, "what": "one periodic stack of amorphous B₀.₉Dy₀.₁O₁.₅ and 4H-SiC(0001), with two interfaces", "formula": "Dy5B43C120H24O84Si120", "method": "Quenched from the melt with the learned potential PET-MAD, and partly relaxed in r²SCAN (our DFT code) with the channel's inner planes held. The barriers use this stack's line-up, HSE06 edges for the channel, and dielectric-dependent PBE0 edges for the vibrating glass. The channel is two mirrored halves, whose backs are capped with hydrogen and face each other across a gap.", "check_against_measurements": {"summary": "Barriers for holes were compared with 18 photoemission values from three groups, mostly of simple oxides on GaN. A change of insulator within one group's values was 0.63 eV off, against 1.03 eV for predicting no change, but among the metal oxides alone it was hardly better than predicting no change. Barriers for electrons failed the same check (1.6 eV off, no better than no change), and oxynitrides, the interface's own dipole and the other properties are unchecked.", "properties": {"barrier for holes": {"bar": "missed, with an error in a change of 0.63 eV, where 0.5 was allowed and predicting no change gives 1.03", "least_change_taken_as_resolved": "0.65 eV"}}, "failed": {"barrier for electrons": "an error in a change of 1.63 eV, against a bar of 0.50 and 1.60 for predicting no change"}}, "known_limit": "Against 12 measured cases on GaN and SiC, ten of this method's conduction edges were within about 0.8 eV, as often high as low. MgO's was about 3 eV too low, and that of an oxide of Al and Ti 1.5 eV too high. So a change in the barrier for electrons between insulators was no better than predicting none. Where our DFT code holds a lanthanide's 4f shell in the core, it uses pslibrary's PAW files with an added f projector. That projector was set by agreement with VASP, so a repeat in VASP isn't wholly independent.", "caveats": ["The learned potential treated Dy as Y. DFT has Dy with its 4f shell in the core, so the edges leave out any 4f levels.", "By our own rule, a cell is partly crystallised if its cations' strongest Bragg peak is over half a perfect crystal's. Glassy ones have 0.15 to 0.4 of it, and some lie between.", "The hybrid's gaps of these glasses can miss those of real films by about 2 eV either way. Silica's is 9.9 eV against a measured 8.9 (Afanas'ev and Stesmans, 2000), and MgO's barriers on GaN are 2.3 eV for holes and 0.1 for electrons, against a measured 1.2 and 2.8 (Supardan and colleagues, 2019)."], "quench_ps": 14.1, "partly_crystallised": false, "strongest_bragg_peak_of_the_cations": 0.228, "barriers_ev": {"electrons": 4.316, "holes": 1.8}, "r2scan_gap_at_one_k_point_ev": 1.096, "largest_force_left_ev_angstrom": 0.538, "structure_from_learned_potential": {"lattice_angstrom": [[9.228, 5.328, 0.0], [-9.228, 5.328, 0.0], [0.0, 0.0, 46.868]], "sites_fractional": [["Si", 0.9909, 0.4957, 0.5843], ["Si", 0.1629, 0.8402, 0.5855], ["Si", 0.9988, 0.9987, 0.584], ["Si", 0.1651, 0.3367, 0.5838], ["Si", 0.329, 0.6601, 0.5851], ["Si", 0.3374, 0.1712, 0.5814], ["Si", 0.4969, 0.4928, 0.5848], ["Si", 0.6647, 0.8322, 0.585], ["Si", 0.495, 0.9959, 0.5871], ["Si", 0.6704, 0.3335, 0.584], ["Si", 0.8305, 0.6661, 0.5841], ["Si", 0.8353, 0.1644, 0.5851], ["C", 0.1628, 0.668, 0.5738], ["C", 0.3323, 1.0, 0.5714], ["C", 0.1653, 0.1682, 0.5713], ["C", 0.3337, 0.4981, 0.5708], ["C", 0.496, 0.8301, 0.5727], ["C", 0.5052, 0.3349, 0.5699], ["C", 0.6619, 0.6636, 0.5722], ["C", 0.8321, 0.9969, 0.5713], ["C", 0.6647, 0.1622, 0.5726], ["C", 0.8313, 0.5012, 0.5701], ["C", 0.9969, 0.8326, 0.5707], ["C", 0.9988, 0.334, 0.5706], ["Si", 0.1658, 0.6671, 0.5318], ["Si", 0.3335, 0.9996, 0.531], ["Si", 0.1659, 0.1671, 0.5307], ["Si", 0.3337, 0.4998, 0.5307], ["Si", 0.4993, 0.8329, 0.5316], ["Si", 0.5016, 0.3341, 0.5302], ["Si", 0.6654, 0.6659, 0.5313], ["Si", 0.833, 0.9993, 0.531], ["Si", 0.6659, 0.1653, 0.5316], ["Si", 0.833, 0.5002, 0.5305], ["Si", 0.9994, 0.833, 0.5307], ["Si", 0.9997, 0.3334, 0.5307], ["C", 0.1667, 0.5, 0.5177], ["C", 0.3333, 0.8333, 0.5177], ["C", 0.1667, 1.0, 0.5177], ["C", 0.3333, 0.3333, 0.5177], ["C", 0.5, 0.6667, 0.5177], ["C", 0.5, 0.1667, 0.5177], ["C", 0.6667, 0.5, 0.5177], ["C", 0.8333, 0.8333, 0.5177], ["C", 0.6667, 1.0, 0.5177], ["C", 0.8333, 0.3333, 0.5177], ["C", 0.0, 0.6667, 0.5177], ["C", 0.0, 0.1667, 0.5177], ["Si", 0.1667, 0.5, 0.4773], ["Si", 0.3333, 0.8333, 0.4773], ["Si", 0.1667, 1.0, 0.4773], ["Si", 0.3333, 0.3333, 0.4773], ["Si", 0.5, 0.6667, 0.4773], ["Si", 0.5, 0.1667, 0.4773], ["Si", 0.6667, 0.5, 0.4773], ["Si", 0.8333, 0.8333, 0.4773], ["Si", 0.6667, 1.0, 0.4773], ["Si", 0.8333, 0.3333, 0.4773], ["Si", 0.0, 0.6667, 0.4773], ["Si", 0.0, 0.1667, 0.4773], ["C", 0.1667, 0.6667, 0.4638], ["C", 0.3333, 0.0, 0.4638], ["C", 0.1667, 0.1667, 0.4638], ["C", 0.3333, 0.5, 0.4638], ["C", 0.5, 0.8333, 0.4638], ["C", 0.5, 0.3333, 0.4638], ["C", 0.6667, 0.6667, 0.4638], ["C", 0.8333, 0.0, 0.4638], ["C", 0.6667, 0.1667, 0.4638], ["C", 0.8333, 0.5, 0.4638], ["C", 0.0, 0.8333, 0.4638], ["C", 0.0, 0.3333, 0.4638], ["Si", 0.1667, 0.6667, 0.4235], ["Si", 0.3333, 0.0, 0.4235], ["Si", 0.1667, 0.1667, 0.4235], ["Si", 0.3333, 0.5, 0.4235], ["Si", 0.5, 0.8333, 0.4235], ["Si", 0.5, 0.3333, 0.4235], ["Si", 0.6667, 0.6667, 0.4235], ["Si", 0.8333, 0.0, 0.4235], ["Si", 0.6667, 0.1667, 0.4235], ["Si", 0.8333, 0.5, 0.4235], ["Si", 0.0, 0.8333, 0.4235], ["Si", 0.0, 0.3333, 0.4235], ["C", 1.0, 0.5, 0.4102], ["C", 0.1667, 0.8333, 0.4102], ["C", 0.0, 0.0, 0.4102], ["C", 0.1667, 0.3333, 0.4102], ["C", 0.3333, 0.6667, 0.4102], ["C", 0.3333, 0.1667, 0.4102], ["C", 0.5, 0.5, 0.4102], ["C", 0.6667, 0.8333, 0.4102], ["C", 0.5, 1.0, 0.4102], ["C", 0.6667, 0.3333, 0.4102], ["C", 0.8333, 0.6667, 0.4102], ["C", 0.8333, 0.1667, 0.4102], ["Si", 1.0, 0.5, 0.3698], ["Si", 0.1667, 0.8333, 0.3698], ["Si", 0.0, 0.0, 0.3698], ["Si", 0.1667, 0.3333, 0.3698], ["Si", 0.3333, 0.6667, 0.3698], ["Si", 0.3333, 0.1667, 0.3698], ["Si", 0.5, 0.5, 0.3698], ["Si", 0.6667, 0.8333, 0.3698], ["Si", 0.5, 1.0, 0.3698], ["Si", 0.6667, 0.3333, 0.3698], ["Si", 0.8333, 0.6667, 0.3698], ["Si", 0.8333, 0.1667, 0.3698], ["C", 0.1667, 0.6667, 0.3564], ["C", 0.3333, 0.0, 0.3564], ["C", 0.1667, 0.1667, 0.3564], ["C", 0.3333, 0.5, 0.3564], ["C", 0.5, 0.8333, 0.3564], ["C", 0.5, 0.3333, 0.3564], ["C", 0.6667, 0.6667, 0.3564], ["C", 0.8333, 0.0, 0.3564], ["C", 0.6667, 0.1667, 0.3564], ["C", 0.8333, 0.5, 0.3564], ["C", 0.0, 0.8333, 0.3564], ["C", 0.0, 0.3333, 0.3564], ["H", 0.1667, 0.6667, 0.3335], ["H", 0.3333, 0.0, 0.3335], ["H", 0.1667, 0.1667, 0.3335], ["H", 0.3333, 0.5, 0.3335], ["H", 0.5, 0.8333, 0.3335], ["H", 0.5, 0.3333, 0.3335], ["H", 0.6667, 0.6667, 0.3335], ["H", 0.8333, 0.0, 0.3335], ["H", 0.6667, 0.1667, 0.3335], ["H", 0.8333, 0.5, 0.3335], ["H", 0.0, 0.8333, 0.3335], ["H", 0.0, 0.3333, 0.3335], ["Si", 0.002, 0.502, 0.008], ["Si", 0.1727, 0.8404, 0.9975], ["Si", 0.9985, 0.0061, 0.9993], ["Si", 0.1736, 0.3418, 0.0007], ["Si", 0.3337, 0.6635, 0.9998], ["Si", 0.3379, 0.1715, 0.9982], ["Si", 0.5058, 0.5071, 0.0014], ["Si", 0.6647, 0.8294, 0.0001], ["Si", 0.506, 0.0058, 0.9965], ["Si", 0.6744, 0.3433, 0.998], ["Si", 0.8367, 0.6707, 0.0014], ["Si", 0.8342, 0.1641, 0.9995], ["C", 0.1692, 0.6705, 0.0127], ["C", 0.3378, 0.0043, 0.012], ["C", 0.1693, 0.1713, 0.0123], ["C", 0.3377, 0.5032, 0.0149], ["C", 0.4987, 0.8342, 0.012], ["C", 0.5054, 0.3379, 0.0122], ["C", 0.6714, 0.6696, 0.015], ["C", 0.8301, 0.9983, 0.0138], ["C", 0.6715, 0.1739, 0.0115], ["C", 0.8366, 0.5039, 0.0146], ["C", 0.0046, 0.8396, 0.0118], ["C", 0.0014, 0.3339, 0.0136], ["Si", 0.1681, 0.6686, 0.0542], ["Si", 0.3343, 0.001, 0.0527], ["Si", 0.1677, 0.1674, 0.0532], ["Si", 0.3346, 0.5006, 0.0544], ["Si", 0.4998, 0.8338, 0.0529], ["Si", 0.5007, 0.3334, 0.0531], ["Si", 0.6674, 0.6676, 0.0544], ["Si", 0.832, 0.999, 0.0538], ["Si", 0.6668, 0.1676, 0.0527], ["Si", 0.8327, 0.5, 0.0549], ["Si", 0.0013, 0.8355, 0.0531], ["Si", 0.9998, 0.3324, 0.0546], ["C", 0.1667, 0.5, 0.067], ["C", 0.3333, 0.8333, 0.067], ["C", 0.1667, 1.0, 0.067], ["C", 0.3333, 0.3333, 0.067], ["C", 0.5, 0.6667, 0.067], ["C", 0.5, 0.1667, 0.067], ["C", 0.6667, 0.5, 0.067], ["C", 0.8333, 0.8333, 0.067], ["C", 0.6667, 1.0, 0.067], ["C", 0.8333, 0.3333, 0.067], ["C", 0.0, 0.6667, 0.067], ["C", 0.0, 0.1667, 0.067], ["Si", 0.1667, 0.5, 0.1074], ["Si", 0.3333, 0.8333, 0.1074], ["Si", 0.1667, 1.0, 0.1074], ["Si", 0.3333, 0.3333, 0.1074], ["Si", 0.5, 0.6667, 0.1074], ["Si", 0.5, 0.1667, 0.1074], ["Si", 0.6667, 0.5, 0.1074], ["Si", 0.8333, 0.8333, 0.1074], ["Si", 0.6667, 1.0, 0.1074], ["Si", 0.8333, 0.3333, 0.1074], ["Si", 0.0, 0.6667, 0.1074], ["Si", 0.0, 0.1667, 0.1074], ["C", 0.1667, 0.6667, 0.1209], ["C", 0.3333, 0.0, 0.1209], ["C", 0.1667, 0.1667, 0.1209], ["C", 0.3333, 0.5, 0.1209], ["C", 0.5, 0.8333, 0.1209], ["C", 0.5, 0.3333, 0.1209], ["C", 0.6667, 0.6667, 0.1209], ["C", 0.8333, 0.0, 0.1209], ["C", 0.6667, 0.1667, 0.1209], ["C", 0.8333, 0.5, 0.1209], ["C", 0.0, 0.8333, 0.1209], ["C", 0.0, 0.3333, 0.1209], ["Si", 0.1667, 0.6667, 0.1612], ["Si", 0.3333, 0.0, 0.1612], ["Si", 0.1667, 0.1667, 0.1612], ["Si", 0.3333, 0.5, 0.1612], ["Si", 0.5, 0.8333, 0.1612], ["Si", 0.5, 0.3333, 0.1612], ["Si", 0.6667, 0.6667, 0.1612], ["Si", 0.8333, 0.0, 0.1612], ["Si", 0.6667, 0.1667, 0.1612], ["Si", 0.8333, 0.5, 0.1612], ["Si", 0.0, 0.8333, 0.1612], ["Si", 0.0, 0.3333, 0.1612], ["C", 1.0, 0.5, 0.1745], ["C", 0.1667, 0.8333, 0.1745], ["C", 0.0, 0.0, 0.1745], ["C", 0.1667, 0.3333, 0.1745], ["C", 0.3333, 0.6667, 0.1745], ["C", 0.3333, 0.1667, 0.1745], ["C", 0.5, 0.5, 0.1745], ["C", 0.6667, 0.8333, 0.1745], ["C", 0.5, 1.0, 0.1745], ["C", 0.6667, 0.3333, 0.1745], ["C", 0.8333, 0.6667, 0.1745], ["C", 0.8333, 0.1667, 0.1745], ["Si", 1.0, 0.5, 0.2149], ["Si", 0.1667, 0.8333, 0.2149], ["Si", 0.0, 0.0, 0.2149], ["Si", 0.1667, 0.3333, 0.2149], ["Si", 0.3333, 0.6667, 0.2149], ["Si", 0.3333, 0.1667, 0.2149], ["Si", 0.5, 0.5, 0.2149], ["Si", 0.6667, 0.8333, 0.2149], ["Si", 0.5, 1.0, 0.2149], ["Si", 0.6667, 0.3333, 0.2149], ["Si", 0.8333, 0.6667, 0.2149], ["Si", 0.8333, 0.1667, 0.2149], ["C", 0.1667, 0.6667, 0.2283], ["C", 0.3333, 0.0, 0.2283], ["C", 0.1667, 0.1667, 0.2283], ["C", 0.3333, 0.5, 0.2283], ["C", 0.5, 0.8333, 0.2283], ["C", 0.5, 0.3333, 0.2283], ["C", 0.6667, 0.6667, 0.2283], ["C", 0.8333, 0.0, 0.2283], ["C", 0.6667, 0.1667, 0.2283], ["C", 0.8333, 0.5, 0.2283], ["C", 0.0, 0.8333, 0.2283], ["C", 0.0, 0.3333, 0.2283], ["H", 0.1667, 0.6667, 0.2512], ["H", 0.3333, 0.0, 0.2512], ["H", 0.1667, 0.1667, 0.2512], ["H", 0.3333, 0.5, 0.2512], ["H", 0.5, 0.8333, 0.2512], ["H", 0.5, 0.3333, 0.2512], ["H", 0.6667, 0.6667, 0.2512], ["H", 0.8333, 0.0, 0.2512], ["H", 0.6667, 0.1667, 0.2512], ["H", 0.8333, 0.5, 0.2512], ["H", 0.0, 0.8333, 0.2512], ["H", 0.0, 0.3333, 0.2512], ["O", 0.238, 0.5001, 0.9228], ["O", 0.8288, 0.3297, 0.6586], ["O", 0.6582, 0.1912, 0.6966], ["O", 0.1789, 0.4864, 0.6608], ["B", 0.9097, 0.579, 0.6893], ["O", 0.2624, 0.8645, 0.7155], ["B", 0.7899, 0.9638, 0.6915], ["O", 0.868, 0.8093, 0.7718], ["O", 0.0208, 0.8729, 0.8551], ["O", 0.5151, 0.533, 0.9669], ["B", 0.5887, 0.794, 0.7219], ["O", 0.9605, 0.4387, 0.8536], ["B", 0.3323, 0.1287, 0.6597], ["O", 0.8323, 0.6703, 0.6186], ["Dy", 0.5388, 0.0476, 0.9168], ["O", 0.8282, 0.649, 0.967], ["O", 0.3082, 0.6245, 0.6195], ["O", 0.648, 0.4487, 0.8359], ["B", 0.1928, 0.8214, 0.9336], ["B", 0.4583, 0.2931, 0.7357], ["O", 0.5581, 0.6458, 0.9238], ["O", 0.5971, 0.2264, 0.883], ["O", 0.1711, 0.3599, 0.6195], ["O", 0.9767, 0.2593, 0.763], ["O", 0.9858, 0.0234, 0.9652], ["O", 0.1943, 0.4701, 0.7789], ["Dy", 0.7562, 0.2575, 0.8446], ["O", 0.5678, 0.0079, 0.7696], ["B", 0.332, 0.2014, 0.9354], ["O", 0.1946, 0.0998, 0.8328], ["B", 0.5009, 0.3754, 0.8451], ["O", 0.2137, 0.1972, 0.9271], ["B", 0.9933, 0.9698, 0.7149], ["O", 0.812, 0.551, 0.9224], ["O", 0.1779, 0.5113, 0.8271], ["B", 0.6786, 0.9496, 0.8748], ["O", 0.1553, 0.2876, 0.6991], ["O", 0.0167, 0.999, 0.6195], ["O", 0.8419, 0.6406, 0.8087], ["O", 0.0648, 0.7117, 0.9224], ["O", 0.7505, 0.7509, 0.6584], ["B", 0.096, 0.1696, 0.9074], ["O", 0.9338, 0.0063, 0.6915], ["O", 0.4849, 0.1968, 0.7467], ["O", 0.6928, 0.8832, 0.8509], ["O", 0.3895, 0.8309, 0.664], ["O", 0.3996, 0.2842, 0.6604], ["B", 0.1201, 0.9734, 0.6323], ["O", 0.6046, 0.862, 0.8993], ["B", 0.1801, 0.4242, 0.8072], ["B", 0.916, 0.7773, 0.7963], ["B", 0.0595, 0.3293, 0.7109], ["O", 0.4767, 0.9798, 0.6214], ["O", 0.8548, 0.1563, 0.9654], ["B", 0.2944, 0.3417, 0.7091], ["O", 0.0464, 0.8883, 0.806], ["O", 0.1883, 0.5298, 0.8768], ["B", 0.5661, 0.0702, 0.7925], ["O", 0.9118, 0.7847, 0.8994], ["B", 0.4214, 0.9495, 0.6494], ["O", 0.047, 0.8835, 0.7083], ["B", 0.418, 0.3223, 0.6323], ["B", 0.1239, 0.8144, 0.7095], ["B", 0.5754, 0.6636, 0.9522], ["B", 0.9391, 0.1082, 0.9507], ["B", 0.7798, 0.5247, 0.9504], ["O", 0.1355, 0.2951, 0.8895], ["O", 0.6574, 0.6751, 0.8266], ["B", 0.7686, 0.313, 0.6878], ["O", 0.7348, 0.9602, 0.6643], ["B", 0.5803, 0.7217, 0.8996], ["O", 0.7078, 0.388, 0.9635], ["B", 0.6423, 0.7374, 0.8505], ["B", 0.183, 0.4336, 0.8965], ["B", 0.2489, 0.2395, 0.8243], ["B", 0.0874, 0.9575, 0.8319], ["B", 0.2411, 0.4975, 0.9509], ["O", 0.6934, 0.345, 0.6191], ["O", 0.3969, 0.3364, 0.8251], ["O", 0.388, 0.4909, 0.7097], ["O", 0.6673, 0.8371, 0.6197], ["B", 0.9324, 0.6873, 0.9143], ["O", 0.3109, 0.6315, 0.9654], ["O", 0.5825, 0.6567, 0.8747], ["O", 0.8851, 0.0303, 0.7855], ["O", 0.1204, 0.4429, 0.7306], ["Dy", 0.9868, 0.2267, 0.6566], ["O", 0.8206, 0.449, 0.7007], ["B", 0.0942, 0.3906, 0.759], ["O", 0.1593, 0.8795, 0.6201], ["O", 0.7072, 0.93, 0.7153], ["Dy", 0.5063, 0.0322, 0.7254], ["O", 0.1651, 0.2889, 0.8123], ["O", 0.9565, 0.4682, 0.6188], ["O", 0.4626, 0.3434, 0.8732], ["O", 0.9669, 0.1438, 0.9237], ["O", 0.0625, 0.0448, 0.89], ["O", 0.6488, 0.7971, 0.9654], ["O", 0.8782, 0.6257, 0.6647], ["O", 0.3556, 0.1974, 0.6157], ["B", 0.8232, 0.3802, 0.6324], ["Dy", 0.2732, 0.6659, 0.6962], ["B", 0.914, 0.9543, 0.7663], ["O", 0.33, 0.2469, 0.7197], ["B", 0.0042, 0.9078, 0.8828], ["O", 0.7169, 0.086, 0.8774], ["O", 0.528, 0.0183, 0.963], ["O", 0.9822, 0.015, 0.7409], ["O", 0.4598, 0.7841, 0.7238], ["O", 0.4493, 0.2223, 0.9185], ["B", 0.817, 0.6805, 0.6472], ["B", 0.5047, 0.27, 0.8908], ["B", 0.1017, 0.4884, 0.8528], ["O", 0.1812, 0.051, 0.6566], ["O", 0.4817, 0.4586, 0.6202], ["O", 0.9311, 0.2694, 0.6989], ["O", 0.4103, 0.0632, 0.6624], ["O", 0.3123, 0.9, 0.9187], ["O", 0.5478, 0.4437, 0.7379], ["O", 0.3537, 0.1819, 0.9642], ["B", 0.7155, 0.5857, 0.8235], ["O", 0.8558, 0.2131, 0.8082], ["O", 0.1754, 0.3699, 0.9666], ["B", 0.9062, 0.1707, 0.787], ["O", 0.8564, 0.1656, 0.6187], ["B", 0.7174, 0.849, 0.6464], ["O", 0.1827, 0.8393, 0.9636], ["B", 0.5185, 0.5386, 0.7249], ["B", 0.223, 0.4978, 0.6339], ["O", 0.559, 0.1256, 0.8156], ["O", 0.6169, 0.683, 0.7251], ["O", 0.0482, 0.6654, 0.701]]}, "structure_after_r2scan": {"lattice_angstrom": [[9.228, 5.328, 0.0], [-9.228, 5.328, 0.0], [0.0, 0.0, 46.868]], "sites_fractional": [["Si", 0.9929, 0.4974, 0.5838], ["Si", 0.164, 0.8416, 0.5855], ["Si", 0.0007, 0.0008, 0.5837], ["Si", 0.1662, 0.3378, 0.583], ["Si", 0.3305, 0.6619, 0.5851], ["Si", 0.3377, 0.172, 0.5814], ["Si", 0.4974, 0.4939, 0.585], ["Si", 0.668, 0.8365, 0.586], ["Si", 0.4975, 0.9996, 0.5864], ["Si", 0.6718, 0.3344, 0.584], ["Si", 0.8323, 0.6676, 0.5847], ["Si", 0.8353, 0.1667, 0.5838], ["C", 0.1645, 0.6697, 0.5737], ["C", 0.3332, 0.0012, 0.5712], ["C", 0.1665, 0.1694, 0.5709], ["C", 0.3351, 0.4999, 0.5706], ["C", 0.4981, 0.8321, 0.5731], ["C", 0.5061, 0.3359, 0.5701], ["C", 0.6634, 0.6658, 0.573], ["C", 0.8339, 0.9989, 0.5711], ["C", 0.6652, 0.1643, 0.5717], ["C", 0.8323, 0.5029, 0.5702], ["C", 0.9975, 0.8335, 0.5708], ["C", 0.0005, 0.3359, 0.57], ["Si", 0.166, 0.6675, 0.5318], ["Si", 0.3335, 0.9997, 0.531], ["Si", 0.166, 0.1672, 0.5306], ["Si", 0.3341, 0.5001, 0.5307], ["Si", 0.4998, 0.8331, 0.5318], ["Si", 0.502, 0.3343, 0.5304], ["Si", 0.6656, 0.6662, 0.5317], ["Si", 0.8333, 0.9994, 0.531], ["Si", 0.6658, 0.1658, 0.5313], ["Si", 0.833, 0.5005, 0.5306], ["Si", 0.9994, 0.8329, 0.5308], ["Si", 0.0, 0.3338, 0.5305], ["C", 0.1667, 0.5, 0.5177], ["C", 0.3333, 0.8333, 0.5177], ["C", 0.1667, 1.0, 0.5177], ["C", 0.3333, 0.3333, 0.5177], ["C", 0.5, 0.6667, 0.5177], ["C", 0.5, 0.1667, 0.5177], ["C", 0.6667, 0.5, 0.5177], ["C", 0.8333, 0.8333, 0.5177], ["C", 0.6667, 1.0, 0.5177], ["C", 0.8333, 0.3333, 0.5177], ["C", 0.0, 0.6667, 0.5177], ["C", 0.0, 0.1667, 0.5177], ["Si", 0.1667, 0.5, 0.4773], ["Si", 0.3333, 0.8333, 0.4773], ["Si", 0.1667, 1.0, 0.4773], ["Si", 0.3333, 0.3333, 0.4773], ["Si", 0.5, 0.6667, 0.4773], ["Si", 0.5, 0.1667, 0.4773], ["Si", 0.6667, 0.5, 0.4773], ["Si", 0.8333, 0.8333, 0.4773], ["Si", 0.6667, 1.0, 0.4773], ["Si", 0.8333, 0.3333, 0.4773], ["Si", 0.0, 0.6667, 0.4773], ["Si", 0.0, 0.1667, 0.4773], ["C", 0.1667, 0.6667, 0.4638], ["C", 0.3333, 0.0, 0.4638], ["C", 0.1667, 0.1667, 0.4638], ["C", 0.3333, 0.5, 0.4638], ["C", 0.5, 0.8333, 0.4638], ["C", 0.5, 0.3333, 0.4638], ["C", 0.6667, 0.6667, 0.4638], ["C", 0.8333, 0.0, 0.4638], ["C", 0.6667, 0.1667, 0.4638], ["C", 0.8333, 0.5, 0.4638], ["C", 0.0, 0.8333, 0.4638], ["C", 0.0, 0.3333, 0.4638], ["Si", 0.1667, 0.6667, 0.4235], ["Si", 0.3333, 0.0, 0.4235], ["Si", 0.1667, 0.1667, 0.4235], ["Si", 0.3333, 0.5, 0.4235], ["Si", 0.5, 0.8333, 0.4235], ["Si", 0.5, 0.3333, 0.4235], ["Si", 0.6667, 0.6667, 0.4235], ["Si", 0.8333, 0.0, 0.4235], ["Si", 0.6667, 0.1667, 0.4235], ["Si", 0.8333, 0.5, 0.4235], ["Si", 0.0, 0.8333, 0.4235], ["Si", 0.0, 0.3333, 0.4235], ["C", 1.0, 0.5, 0.4102], ["C", 0.1667, 0.8333, 0.4102], ["C", 0.0, 0.0, 0.4102], ["C", 0.1667, 0.3333, 0.4102], ["C", 0.3333, 0.6667, 0.4102], ["C", 0.3333, 0.1667, 0.4102], ["C", 0.5, 0.5, 0.4102], ["C", 0.6667, 0.8333, 0.4102], ["C", 0.5, 1.0, 0.4102], ["C", 0.6667, 0.3333, 0.4102], ["C", 0.8333, 0.6667, 0.4102], ["C", 0.8333, 0.1667, 0.4102], ["Si", 1.0, 0.5, 0.3698], ["Si", 0.1667, 0.8333, 0.3698], ["Si", 0.0, 0.0, 0.3698], ["Si", 0.1667, 0.3333, 0.3698], ["Si", 0.3333, 0.6667, 0.3698], ["Si", 0.3333, 0.1667, 0.3698], ["Si", 0.5, 0.5, 0.3698], ["Si", 0.6667, 0.8333, 0.3698], ["Si", 0.5, 1.0, 0.3698], ["Si", 0.6667, 0.3333, 0.3698], ["Si", 0.8333, 0.6667, 0.3698], ["Si", 0.8333, 0.1667, 0.3698], ["C", 0.1667, 0.6667, 0.3564], ["C", 0.3333, 0.0, 0.3564], ["C", 0.1667, 0.1667, 0.3564], ["C", 0.3333, 0.5, 0.3564], ["C", 0.5, 0.8333, 0.3564], ["C", 0.5, 0.3333, 0.3564], ["C", 0.6667, 0.6667, 0.3564], ["C", 0.8333, 0.0, 0.3564], ["C", 0.6667, 0.1667, 0.3564], ["C", 0.8333, 0.5, 0.3564], ["C", 0.0, 0.8333, 0.3564], ["C", 0.0, 0.3333, 0.3564], ["H", 0.1667, 0.6667, 0.3335], ["H", 0.3333, 0.0, 0.3335], ["H", 0.1667, 0.1667, 0.3335], ["H", 0.3333, 0.5, 0.3335], ["H", 0.5, 0.8333, 0.3335], ["H", 0.5, 0.3333, 0.3335], ["H", 0.6667, 0.6667, 0.3335], ["H", 0.8333, 0.0, 0.3335], ["H", 0.6667, 0.1667, 0.3335], ["H", 0.8333, 0.5, 0.3335], ["H", 0.0, 0.8333, 0.3335], ["H", 0.0, 0.3333, 0.3335], ["Si", 0.0002, 0.4996, 0.0077], ["Si", 0.1705, 0.8377, 0.9981], ["Si", 0.9958, 0.0024, 0.9997], ["Si", 0.1712, 0.338, 0.0007], ["Si", 0.3315, 0.6603, 0.9996], ["Si", 0.333, 0.167, 0.9992], ["Si", 0.5026, 0.5033, 0.0019], ["Si", 0.663, 0.8266, 0.0004], ["Si", 0.5031, 0.0018, 0.9971], ["Si", 0.6702, 0.3376, 0.9988], ["Si", 0.8334, 0.6662, 0.0013], ["Si", 0.8315, 0.1606, 0.9995], ["C", 0.1677, 0.6682, 0.0129], ["C", 0.3355, 0.0013, 0.0125], ["C", 0.1659, 0.168, 0.0129], ["C", 0.335, 0.5001, 0.015], ["C", 0.497, 0.831, 0.0121], ["C", 0.5019, 0.3342, 0.0126], ["C", 0.6694, 0.6666, 0.0152], ["C", 0.828, 0.9955, 0.0141], ["C", 0.6692, 0.1699, 0.0119], ["C", 0.8344, 0.5004, 0.0147], ["C", 0.0018, 0.8358, 0.0118], ["C", 0.9993, 0.3313, 0.0134], ["Si", 0.1677, 0.6679, 0.0541], ["Si", 0.3339, 0.0004, 0.0528], ["Si", 0.1669, 0.1669, 0.0533], ["Si", 0.3341, 0.5, 0.0542], ["Si", 0.4994, 0.8329, 0.0528], ["Si", 0.5002, 0.3328, 0.0532], ["Si", 0.6674, 0.6673, 0.0544], ["Si", 0.8314, 0.9984, 0.0537], ["Si", 0.6665, 0.1668, 0.0527], ["Si", 0.8327, 0.4996, 0.0549], ["Si", 0.0006, 0.8347, 0.053], ["Si", 0.9994, 0.3321, 0.0544], ["C", 0.1667, 0.5, 0.067], ["C", 0.3333, 0.8333, 0.067], ["C", 0.1667, 1.0, 0.067], ["C", 0.3333, 0.3333, 0.067], ["C", 0.5, 0.6667, 0.067], ["C", 0.5, 0.1667, 0.067], ["C", 0.6667, 0.5, 0.067], ["C", 0.8333, 0.8333, 0.067], ["C", 0.6667, 1.0, 0.067], ["C", 0.8333, 0.3333, 0.067], ["C", 0.0, 0.6667, 0.067], ["C", 0.0, 0.1667, 0.067], ["Si", 0.1667, 0.5, 0.1074], ["Si", 0.3333, 0.8333, 0.1074], ["Si", 0.1667, 1.0, 0.1074], ["Si", 0.3333, 0.3333, 0.1074], ["Si", 0.5, 0.6667, 0.1074], ["Si", 0.5, 0.1667, 0.1074], ["Si", 0.6667, 0.5, 0.1074], ["Si", 0.8333, 0.8333, 0.1074], ["Si", 0.6667, 1.0, 0.1074], ["Si", 0.8333, 0.3333, 0.1074], ["Si", 0.0, 0.6667, 0.1074], ["Si", 0.0, 0.1667, 0.1074], ["C", 0.1667, 0.6667, 0.1209], ["C", 0.3333, 0.0, 0.1209], ["C", 0.1667, 0.1667, 0.1209], ["C", 0.3333, 0.5, 0.1209], ["C", 0.5, 0.8333, 0.1209], ["C", 0.5, 0.3333, 0.1209], ["C", 0.6667, 0.6667, 0.1209], ["C", 0.8333, 0.0, 0.1209], ["C", 0.6667, 0.1667, 0.1209], ["C", 0.8333, 0.5, 0.1209], ["C", 0.0, 0.8333, 0.1209], ["C", 0.0, 0.3333, 0.1209], ["Si", 0.1667, 0.6667, 0.1612], ["Si", 0.3333, 0.0, 0.1612], ["Si", 0.1667, 0.1667, 0.1612], ["Si", 0.3333, 0.5, 0.1612], ["Si", 0.5, 0.8333, 0.1612], ["Si", 0.5, 0.3333, 0.1612], ["Si", 0.6667, 0.6667, 0.1612], ["Si", 0.8333, 0.0, 0.1612], ["Si", 0.6667, 0.1667, 0.1612], ["Si", 0.8333, 0.5, 0.1612], ["Si", 0.0, 0.8333, 0.1612], ["Si", 0.0, 0.3333, 0.1612], ["C", 1.0, 0.5, 0.1745], ["C", 0.1667, 0.8333, 0.1745], ["C", 0.0, 0.0, 0.1745], ["C", 0.1667, 0.3333, 0.1745], ["C", 0.3333, 0.6667, 0.1745], ["C", 0.3333, 0.1667, 0.1745], ["C", 0.5, 0.5, 0.1745], ["C", 0.6667, 0.8333, 0.1745], ["C", 0.5, 1.0, 0.1745], ["C", 0.6667, 0.3333, 0.1745], ["C", 0.8333, 0.6667, 0.1745], ["C", 0.8333, 0.1667, 0.1745], ["Si", 1.0, 0.5, 0.2149], ["Si", 0.1667, 0.8333, 0.2149], ["Si", 0.0, 0.0, 0.2149], ["Si", 0.1667, 0.3333, 0.2149], ["Si", 0.3333, 0.6667, 0.2149], ["Si", 0.3333, 0.1667, 0.2149], ["Si", 0.5, 0.5, 0.2149], ["Si", 0.6667, 0.8333, 0.2149], ["Si", 0.5, 1.0, 0.2149], ["Si", 0.6667, 0.3333, 0.2149], ["Si", 0.8333, 0.6667, 0.2149], ["Si", 0.8333, 0.1667, 0.2149], ["C", 0.1667, 0.6667, 0.2283], ["C", 0.3333, 0.0, 0.2283], ["C", 0.1667, 0.1667, 0.2283], ["C", 0.3333, 0.5, 0.2283], ["C", 0.5, 0.8333, 0.2283], ["C", 0.5, 0.3333, 0.2283], ["C", 0.6667, 0.6667, 0.2283], ["C", 0.8333, 0.0, 0.2283], ["C", 0.6667, 0.1667, 0.2283], ["C", 0.8333, 0.5, 0.2283], ["C", 0.0, 0.8333, 0.2283], ["C", 0.0, 0.3333, 0.2283], ["H", 0.1667, 0.6667, 0.2512], ["H", 0.3333, 0.0, 0.2512], ["H", 0.1667, 0.1667, 0.2512], ["H", 0.3333, 0.5, 0.2512], ["H", 0.5, 0.8333, 0.2512], ["H", 0.5, 0.3333, 0.2512], ["H", 0.6667, 0.6667, 0.2512], ["H", 0.8333, 0.0, 0.2512], ["H", 0.6667, 0.1667, 0.2512], ["H", 0.8333, 0.5, 0.2512], ["H", 0.0, 0.8333, 0.2512], ["H", 0.0, 0.3333, 0.2512], ["O", 0.2534, 0.4917, 0.9225], ["O", 0.8388, 0.3347, 0.6586], ["O", 0.6584, 0.1897, 0.6934], ["O", 0.1712, 0.4867, 0.6594], ["B", 0.9104, 0.5734, 0.6889], ["O", 0.2674, 0.8622, 0.7121], ["B", 0.8265, 0.0006, 0.6947], ["O", 0.8157, 0.7331, 0.7783], ["O", 0.9926, 0.828, 0.858], ["O", 0.5121, 0.5293, 0.9676], ["B", 0.5907, 0.7938, 0.7164], ["O", 0.9189, 0.3837, 0.8552], ["B", 0.3292, 0.128, 0.6602], ["O", 0.8394, 0.6703, 0.6192], ["Dy", 0.527, 0.0332, 0.9173], ["O", 0.8197, 0.6376, 0.9671], ["O", 0.3096, 0.626, 0.6195], ["O", 0.5989, 0.3912, 0.8377], ["B", 0.1889, 0.8068, 0.935], ["B", 0.4556, 0.2923, 0.7307], ["O", 0.5969, 0.6395, 0.925], ["O", 0.6017, 0.2322, 0.8881], ["O", 0.1722, 0.3599, 0.6188], ["O", 0.8872, 0.1606, 0.7674], ["O", 0.9786, 0.0153, 0.9657], ["O", 0.0922, 0.3782, 0.7852], ["Dy", 0.7061, 0.2212, 0.8455], ["O", 0.5465, 0.9991, 0.7681], ["B", 0.3109, 0.175, 0.9364], ["O", 0.1726, 0.0374, 0.8326], ["B", 0.4525, 0.3211, 0.8466], ["O", 0.1877, 0.1532, 0.9266], ["B", 0.9557, 0.9085, 0.7238], ["O", 0.8136, 0.5336, 0.9235], ["O", 0.1418, 0.426, 0.8342], ["B", 0.5978, 0.8858, 0.871], ["O", 0.1484, 0.2821, 0.6943], ["O", 0.0201, 0.0041, 0.6193], ["O", 0.8075, 0.5772, 0.8151], ["O", 0.0638, 0.6855, 0.9258], ["O", 0.7527, 0.7546, 0.6576], ["B", 0.0776, 0.1431, 0.9067], ["O", 0.9269, 0.9504, 0.6985], ["O", 0.485, 0.1945, 0.7397], ["O", 0.5963, 0.8117, 0.847], ["O", 0.4259, 0.8519, 0.6634], ["O", 0.3958, 0.2831, 0.6604], ["B", 0.1209, 0.9746, 0.6323], ["O", 0.5812, 0.8211, 0.8983], ["B", 0.1116, 0.3367, 0.812], ["B", 0.8791, 0.7092, 0.8012], ["B", 0.0336, 0.2517, 0.7126], ["O", 0.4854, 0.9955, 0.6207], ["O", 0.8512, 0.151, 0.9654], ["B", 0.2862, 0.3423, 0.7065], ["O", 0.0139, 0.8203, 0.8086], ["O", 0.1421, 0.4996, 0.8809], ["B", 0.5353, 0.0594, 0.7906], ["O", 0.9228, 0.78, 0.9056], ["B", 0.4387, 0.9651, 0.6489], ["O", 0.0424, 0.8487, 0.7249], ["B", 0.4143, 0.3216, 0.6323], ["B", 0.1237, 0.8028, 0.7118], ["B", 0.5884, 0.6591, 0.9529], ["B", 0.928, 0.0946, 0.9506], ["B", 0.7745, 0.5115, 0.951], ["O", 0.128, 0.278, 0.8915], ["O", 0.6147, 0.6182, 0.8261], ["B", 0.7632, 0.3143, 0.6858], ["O", 0.7961, 0.9927, 0.6625], ["B", 0.5958, 0.7001, 0.9], ["O", 0.7006, 0.3765, 0.9643], ["B", 0.6045, 0.6884, 0.8493], ["B", 0.1711, 0.416, 0.8984], ["B", 0.2058, 0.1738, 0.8255], ["B", 0.0596, 0.8981, 0.8335], ["B", 0.2467, 0.4921, 0.9507], ["O", 0.6979, 0.3447, 0.6191], ["O", 0.3482, 0.2856, 0.827], ["O", 0.381, 0.4907, 0.7054], ["O", 0.6797, 0.8544, 0.6204], ["B", 0.9354, 0.67, 0.917], ["O", 0.3088, 0.6259, 0.9652], ["O", 0.6076, 0.6348, 0.8759], ["O", 0.8135, 0.9431, 0.7934], ["O", 0.0667, 0.3302, 0.7367], ["Dy", 0.9847, 0.2278, 0.6533], ["O", 0.8343, 0.4422, 0.7014], ["B", 0.0101, 0.2867, 0.7643], ["O", 0.1603, 0.8811, 0.6201], ["O", 0.6927, 0.9343, 0.7101], ["Dy", 0.5117, 0.0236, 0.7228], ["O", 0.1071, 0.2047, 0.814], ["O", 0.9612, 0.4705, 0.6184], ["O", 0.4186, 0.2899, 0.8747], ["O", 0.947, 0.1181, 0.923], ["O", 0.039, 0.026, 0.8868], ["O", 0.6503, 0.7935, 0.9658], ["O", 0.8542, 0.6081, 0.6662], ["O", 0.3515, 0.1969, 0.6158], ["B", 0.8289, 0.3808, 0.6317], ["Dy", 0.2867, 0.6804, 0.6908], ["B", 0.8471, 0.8736, 0.7734], ["O", 0.3159, 0.2489, 0.7196], ["B", 0.9905, 0.8852, 0.8845], ["O", 0.6119, 0.0161, 0.872], ["O", 0.5229, 0.011, 0.9636], ["O", 0.9044, 0.9367, 0.7478], ["O", 0.457, 0.772, 0.7217], ["O", 0.4333, 0.1999, 0.921], ["B", 0.8137, 0.6781, 0.6476], ["B", 0.489, 0.2498, 0.8937], ["B", 0.06, 0.433, 0.8566], ["O", 0.1788, 0.0475, 0.6572], ["O", 0.48, 0.4579, 0.6203], ["O", 0.9006, 0.1652, 0.7001], ["O", 0.4097, 0.065, 0.6623], ["O", 0.3031, 0.8864, 0.9188], ["O", 0.5516, 0.4425, 0.7296], ["O", 0.3355, 0.1721, 0.9654], ["B", 0.673, 0.5282, 0.8261], ["O", 0.7938, 0.1357, 0.8145], ["O", 0.1761, 0.3642, 0.9663], ["B", 0.8303, 0.0816, 0.793], ["O", 0.8511, 0.1736, 0.6173], ["B", 0.743, 0.8687, 0.6465], ["O", 0.1825, 0.8374, 0.9642], ["B", 0.5198, 0.5391, 0.7181], ["B", 0.2207, 0.4973, 0.6331], ["O", 0.5206, 0.1175, 0.8126], ["O", 0.6212, 0.6824, 0.717], ["O", 0.0538, 0.6659, 0.697]]}, "definitions": "The barrier for holes is the channel's valence edge less the insulator's, and that for electrons is the insulator's conduction edge less the channel's. By our own rule, the glass's valence edge passes over one filled level for every 20 anions, which in oxides usually puts it 0.2 to 0.7 eV under the highest, and with nitrogen can put it further. Its conduction edge passes over up to as many empty levels that are spread over fewer than ten atoms.", "run_times": ["r²SCAN and HSE06 on the channel's crystal in our DFT code (8 atoms): 8 s on 16 vCPUs (Intel Xeon).", "melt, quench and vibrations of the glass with PET-MAD, 6 runs (125 atoms): 2,662 to 3,366 s each on 4 vCPUs (AMD EPYC).", "r²SCAN relaxation of the glass in our DFT code, 6 runs (125 atoms): 590 to 1,026 s each on 16 vCPUs (Intel Xeon).", "levels of the glass in our DFT code, once with HSE06 and twice with dielectric-dependent PBE0, 6 runs (125 atoms): 305 to 611 s each on 16 vCPUs (Intel Xeon).", "melt and quench of the insulator on the channel with PET-MAD, 10 runs (300 atoms): 1,285 to 2,053 s each on 16 vCPUs (AMD EPYC).", "r²SCAN relaxation of the stack in our DFT code, 10 runs (396 atoms): 357 to 697 s each on 16 vCPUs (Intel Xeon)."]}